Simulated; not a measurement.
{"formula": "MgH2", "space_group": "P4_2/mnm", "property": "an insulator's gap by self-consistent GW, the same whatever the starting functional", "method": {"name": "QSGW, starting from the crystal as relaxed in r²SCAN", "program": "VASP 6.6.1; our DFT code", "as_run": ["QSGW, by VASP on top of our DFT code's G₀W₀, on the structure that r²SCAN relaxed in our DFT code, without spin–orbit coupling or phonons. Starting from HSE06, the levels and orbitals are iterated in both G and the screening."], "by_quantity": ["band gap, least direct gap: QSGW"], "in_general": "Quasiparticle self-consistent GW iterates the levels and orbitals until they reproduce themselves, so it doesn't depend on the starting functional. Its screening lacks the attraction between electrons and holes and is too weak, so its gaps were 0.55 eV wider than measured ones on average over 154 crystals (Großmann and colleagues, 2025). Spin–orbit coupling and phonons, which both narrow gaps, are left out. Our DFT code calculates the first step and VASP the further cycles. Our own scripts extrapolate the first step in plane waves and k-points, add the cycles' change, corrected for their coarse mesh, and interpolate onto denser bands."}, "notes": ["QSGW, by VASP on top of our DFT code's G₀W₀, on the structure that r²SCAN relaxed in our DFT code, without spin–orbit coupling or phonons. Starting from HSE06, the levels and orbitals are iterated in both G and the screening."], "values": {"band_gap_by_QSGW_in_eV": 7.39, "least_direct_gap_by_QSGW_in_eV": 8.34}, "structure": {"cell": {"a": 4.484, "c": 2.997}, "sites": [["Mg", "2a", 0, 0, 0], ["H", "4f", 0.3047, 0.3047, 0]], "relaxed_in": "r²SCAN", "starting_structure": "a measured one from the Crystallography Open Database"}, "notes_on_the_results": {"notes": ["Band gap by QSGW: 7.39 eV, indirect, from a point near k = (0.14, 0.14, 0) to a point near k = (0.39, 0.39, 0.5). The least direct gap is 8.34 eV, at a point near k = (0.36, 0.36, 0.5). Here k is in the reciprocal axes of the conventional cell.", "Between the two edge states HSE06 gives a gap of 4.84 eV, one step of GW from it gives 6.54 and QSGW gives 7.39."], "on_the_method": {"caveats": ["The numerical error is about ±0.10 eV, its largest part from the first step's extrapolations."], "uncertainty_of_the_calculation": {"band gap": "0.1 eV"}}}, "run_times": {"this_calculation": ["Our DFT code, G₀W₀@HSE06 quasiparticle energies with their ground state, 2 runs (6 atoms, 149 bands, 100 eV screening cutoff): 45 s (64 k-points) and 4.2 min (128 k-points) on 4 vCPUs.", "Our DFT code, G₀W₀@r²SCAN quasiparticle energies with their ground state, 4 runs (6 atoms, 8 k-points): from 9 s (149 bands, 100 eV screening cutoff) to 5.9 min (1,107 bands, 400 eV screening cutoff) on 4 vCPUs, summing to 7.9 min.", "Our DFT code, r²SCAN single point with band energies (6 atoms, 144 k-points, bands at 22 k-points): 1 s on 4 vCPUs (AMD EPYC)."]}}